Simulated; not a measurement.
{"formula": "Rb5AuOBr2", "space_group": "Cmcm", "property": "Bader charges", "method": {"name": "r²SCAN+rVV10, with Bader's analysis of the density", "program": "our DFT code", "known_error": "In our tests on over 100 crystals, our DFT code's and VASP's mean charges of an element differed by 0.01 e in the median, and by about 0.3 e at most, in perchlorates, where our DFT code's match a calculation with all the electrons."}, "notes": ["A Bader charge is not an oxidation state: in a salt it's usually smaller, and in an alloy it also counts how the atoms share the space.", "Our own script averages the atoms' charges, and gives any maximum of the density on a bond between two like atoms of a non-metal or metalloid to those atoms.", "The values leave out spin–orbit coupling.", "The remaining notes are on the crystal's structure and ground state.", "In our tests on compounds of Rh, Ir, Pd, Pt or Au with oxygen or a halogen, the gap in r²SCAN+rVV10 was typically 30 to 50% narrower than HSE06's, which may itself be too wide."], "structure": {"cell": {"a": 4.286, "b": 22.273, "c": 12.979}, "sites": [["Rb", "4a", 0, 0, 0], ["Rb", "4c", 0, 0.1434, 0.25], ["Rb", "4c", 0, 0.3841, 0.25], ["Rb", "8f", 0, 0.2288, 0.6135], ["Au", "4c", 0, 0.9942, 0.25], ["O", "4c", 0, 0.2644, 0.25], ["Br", "8f", 0, 0.3747, 0.5236]], "relaxed_in": "r²SCAN+rVV10", "starting_structure": "a calculated one from the Alexandria database"}, "values": {"mean_charges_e": {"Rb": 0.79, "Au": -0.79, "O": -1.49, "Br": -0.84}, "mean_basin_volumes_Å3": {"Rb": 29.1, "Au": 49.3, "O": 21.8, "Br": 46.4}}, "ground_state": {"method": "r²SCAN+rVV10", "program": "our DFT code", "energy_above_hull_meV_per_atom": 67, "magnetic_order": "none"}, "run_times": {"this_property": ["Our DFT code, r²SCAN+rVV10 single point with Bader charges (18 atoms, 81 k-points): 10 s on 16 vCPUs (AMD EPYC)."]}}